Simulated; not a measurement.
{"formula": "Ca3Au2Ga9", "space_group": "Immm", "property": "electric field gradients and quadrupole couplings", "method": {"name": "r²SCAN", "program": "dft", "known_error": "These runs use's own PAW data, which differ from the ground state's."}, "notes": ["The gradients are for atoms at rest. Vzz is the tensor's principal value of largest size. A coupling is the size of eQVzz/h, for the isotope's tabulated quadrupole moment Q (Stone, IAEA, INDC(NDS)-0833, 2021). A site's number counts its element's sites in the structure's order.", "Spin–orbit coupling is left out, which can move the gradients at and beside Au. In our tests it moved some heavy elements' by next to nothing, and Bi's in Bi₂Se₃ by over half."], "caution": "Some of these results are doubtful; see the notes after them.", "values": {"sites": {"Ca1": {"Vzz_1e21_V_per_m2": -0.91, "asymmetry": 0.53, "isotope": "43Ca", "quadrupole_coupling_size_MHz": 0.899, "highest_NQR_line_MHz": 0.187}, "Ca2": {"Vzz_1e21_V_per_m2": 0.76, "asymmetry": 0.63, "isotope": "43Ca", "quadrupole_coupling_size_MHz": 0.755, "highest_NQR_line_MHz": 0.155}, "Au": {"Vzz_1e21_V_per_m2": -7.02, "asymmetry": 0.46, "Vzz_axis": "along c", "isotope": "197Au", "quadrupole_coupling_size_MHz": 92.8, "highest_NQR_line_MHz": 48.0}, "Ga1": {"Vzz_1e21_V_per_m2": -2.27, "asymmetry": 0.55, "isotope": "69Ga", "quadrupole_coupling_size_MHz": 9.37, "highest_NQR_line_MHz": 4.91}, "Ga2": {"Vzz_1e21_V_per_m2": -5.33, "asymmetry": 0.85, "isotope": "69Ga", "quadrupole_coupling_size_MHz": 22.0, "highest_NQR_line_MHz": 12.3}, "Ga3": {"Vzz_1e21_V_per_m2": 0.92, "asymmetry": 0.8, "isotope": "69Ga", "quadrupole_coupling_size_MHz": 3.82, "highest_NQR_line_MHz": 2.1}}}, "structure": {"cell": {"a": 4.326, "b": 9.719, "c": 12.741}, "sites": [["Ca", "2a", 0, 0, 0], ["Ca", "4i", 0, 0, 0.3052], ["Au", "4h", 0, 0.1964, 0.5], ["Ga", "2d", 0.5, 0, 0.5], ["Ga", "8l", 0, 0.2785, 0.1436], ["Ga", "8l", 0, 0.3699, 0.3395]], "relaxed_in": "r²SCAN", "starting_structure": "a calculated one from the Alexandria database"}, "ground_state": {"method": "r²SCAN", "program": "dft", "energy_above_hull_meV_per_atom": 43, "magnetic_order": "none"}, "notes_on_the_results": {"notes": ["By Löwdin's projections in the DFT code, Au's d orbitals hold 9.58 electrons, and dxy + dx²−y² − (dxz + dyz)/2 − dz² is +0.02, with z along the axis of Vzz. These counts move charge from anions to cations, so they compare only between sites with like neighbours, and to about 0.03 electron. A positive imbalance makes Vzz more positive, but uneven p orbitals, which aren't counted, often outweigh it.", "The gradient at Au is less sure than the known error says. Those of linear gold(I) were 11 to 38% too small, and those of square-planar gold(III) up to 1.9 mm/s off, most of all where the measured one is near zero.", "At Ca1, Ca2, Ga1, Ga2 and Ga3, a coarser mesh of k-points may change the gradient by up to a quarter, or by 0.04 × 10²¹ V/m² where it is small.", "Where the asymmetry is near 1, Vzz's sign and axis say little."]}, "run_times": {"this_property": ["r²SCAN single point with electric field gradients (14 atoms, 675 k-points): 51 s on 4 vCPUs (Intel Xeon).", "r²SCAN single point with electric field gradients on a coarser k-mesh as a check (14 atoms, 324 k-points): 38 s on 4 vCPUs (Intel Xeon).", "r²SCAN single point (14 atoms, 324 k-points): 21 s on 16 vCPUs (Intel Xeon).", "Together these used 12 vCPU-minutes."]}}